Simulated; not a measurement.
{"formula": "CuMg2TeO6", "space_group": "P1", "property": "band gap and magnetic moments under pressure", "method": {"name": "r²SCAN, from cells of slightly less and more volume with the shape and atoms relaxed, at 0 K", "program": "dft", "known_error": "In our tests of r²SCAN on nine mostly stiff crystals without moments, the gap's dE/d ln V was on average 1.0 eV from the measured one and its dE/dP 7 meV per GPa, though a soft crystal's error per GPa can be many times that, and those tests say nothing of a magnet's slopes."}, "notes": ["The slopes leave out spin–orbit coupling, which can change them.", "The remaining notes are on the crystal's structure and ground state.", "r²SCAN can choose the wrong magnetic order, or give one to a crystal that really has none."], "caution": "The crystal's structure or ground state is in some doubt; see the notes after the results.", "structure": {"cell": {"a": 5.014, "b": 5.212, "c": 5.339, "alpha": 63.74, "beta": 89.63, "gamma": 62.1}, "sites": [["Cu", "1a", 0, 0, 0], ["Mg", "1a", 0.2101, 0.5729, 0.6203], ["Mg", "1a", 0.7401, 0.5412, 0.1491], ["Te", "1a", 0.5146, 0.9749, 0.5315], ["O", "1a", 0.1403, 0.0778, 0.3088], ["O", "1a", 0.2893, 0.1016, 0.7955], ["O", "1a", 0.4429, 0.4131, 0.3395], ["O", "1a", 0.5893, 0.534, 0.7872], ["O", "1a", 0.7903, 0.8087, 0.3119], ["O", "1a", 0.8978, 0.8008, 0.8086]], "relaxed_in": "r²SCAN", "starting_structure": "a calculated one from the Alexandria database"}, "values": {"gap_slope_with_pressure_meV_per_GPa": -40.8, "gap_slope_with_log_volume_eV": 5.33, "least_direct_gap_slope_with_log_volume_eV": 5.05, "log_moment_slope_with_log_volume": 0.08, "hydrostatic_bulk_modulus_GPa": 131}, "ground_state": {"method": "r²SCAN", "program": "dft", "energy_above_hull_meV_per_atom": 46, "band_gap_eV": 1.23, "band_gap_with_spin_orbit_eV": 1.22, "magnetic_order": "antiferromagnetic"}, "notes_on_the_results": {"notes": ["With 2% less and more volume (steps of 0.02 in ln V), and the shape and atoms relaxed, in the same magnetic order, the pressure changes by +2.85 and −2.38 GPa, which is a bulk modulus of 131 GPa. Each 1% of volume changes a by 0.15%, b by 0.36% and c by 0.14%, and the angles too.", "The r²SCAN gap changes by −105 meV when squeezed and by +108 meV when stretched, so dE/d ln V is 5.33 eV and dE/dP is −40.8 meV per GPa.", "The least direct gap changes by −101 meV when squeezed and by +101 meV when stretched, so its dE/d ln V is 5.05 eV and its dE/dP is −38.6 meV per GPa.", "The integral of the spin density's size, which is 0.11 μB per atom, changes by −0.16% when squeezed and by +0.16% when stretched, so d ln m/d ln V is 0.08.", "The remaining notes are on the crystal's structure and ground state.", "Without a U, the gap in r²SCAN of a compound with moments on an open d shell can be several times too narrow."]}, "run_times": {"this_property": ["r²SCAN relaxation in a fixed cell, 11 runs (20 atoms, 196 k-points, spin-polarised): from 80 s (4 steps) to 2.7 min (5 steps) on 16 vCPUs, summing to 22 min.", "r²SCAN single point with band energies, 3 runs (20 atoms, 196 k-points, spin-polarised): from 39 s (bands at 90 k-points) to 41 s (bands at 96 k-points) on 16 vCPUs (AMD EPYC), summing to 2.0 min.", "Together these used 6.4 vCPU-hours."]}}